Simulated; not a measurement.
{"formula": "CuScSnTe2Se", "space_group": "Cmcm", "property": "orbital make-up of the electronic states", "method": {"name": "r²SCAN, with Löwdin's projections of the states", "program": "our DFT code", "known_error": "In our tests on 61 crystals, our DFT code and VASP agreed within 0.05 eV on a centre and 1 point on a share nine times in ten, but another choice of orbitals often changes a share by 10 to 60% of itself, and typically moves a centre by 0.1 eV, or by 0.3 for an early metal's d and 0.7 for a metal's p."}, "notes": ["Our DFT code projects the states on free atoms' orbitals, made orthogonal by Löwdin's method, and our own script averages over energy, so counts and shares are approximate.", "A shell's centre is the mean energy of the middle 80% of its filled states, over all its element's atoms, and its marks are the means around their 10% and 90% points. Its count includes its share of the bonds, so a formally empty shell has one too.", "Energies are from the valence-band top, and states are counted down to −12 eV, or −17 for Sc 3d, Sn 5s, Sn 5p, Te 5s, Te 5p and Se 4p. A shell may have gaps between its marks, so its centre is a mean and needn't be a level. Weight in a distant band can pull a mark far out, and the centre too.", "The shares of the highest filled and the lowest empty state are means over any states that are degenerate with them. Those within 0.3 eV can differ, since a flatter band nearby can outweigh that state.", "The rest of the states lies in shells that aren't named, such as most elements' outer s, or in no orbital, as between the atoms. Most metals' empty p shells aren't projected on, so their neighbours' counts and shares take in part of that weight.", "The d shell of Sc is wide enough to take in part of the neighbours' states, so its weight in the filled states can be too high.", "These states are calculated without spin–orbit coupling, which would split Se 4p, Sn 5p and Te 5p.", "The remaining notes are on the crystal's structure and ground state.", "r²SCAN puts Cu's and Ag's filled d levels too high, so such a compound's gap is typically 0.6 to 1.1 eV too narrow, and can close.", "With spin–orbit coupling a gap in r²SCAN is usually too narrow, so it needn't be nearer the real one than the gap without."], "values": {"filled_shells": {"Cu 3d": {"electrons_per_atom": 9.8, "centre_eV": -2.31, "lower_mark_eV": -3.6, "upper_mark_eV": -1.0}, "Sc 3d": {"electrons_per_atom": 1.7, "centre_eV": -2.42, "lower_mark_eV": null, "upper_mark_eV": -0.7}, "Sn 5s": {"electrons_per_atom": 1.9, "centre_eV": -6.26, "lower_mark_eV": -8.4, "upper_mark_eV": -1.8}, "Sn 5p": {"electrons_per_atom": 1.7, "centre_eV": null, "lower_mark_eV": null, "upper_mark_eV": -1.1}, "Te 5s": {"electrons_per_atom": 1.8, "centre_eV": -11.14, "lower_mark_eV": -11.7, "upper_mark_eV": -8.0}, "Te 5p": {"electrons_per_atom": 4.6, "centre_eV": -2.54, "lower_mark_eV": -5.0, "upper_mark_eV": -0.7}, "Se 4p": {"electrons_per_atom": 4.8, "centre_eV": -3.45, "lower_mark_eV": -5.5, "upper_mark_eV": -0.9}}, "shares_within_0.3_eV_of_the_valence_band_top_percent": {"Te 5p": 42, "Se 4p": 22, "Cu 3d": 21, "Sc 3d": 6, "Sn 5s": 4, "Sn 5p": 3, "the rest": 2}, "shares_within_0.3_eV_of_the_conduction_band_bottom_percent": {"Sc 3d": 46, "Sn 5p": 34, "Te 5p": 6, "Cu 3d": 1, "Se 4p": 1, "Te 5s": 1, "the rest": 11}, "shares_of_the_highest_filled_state_percent": {"Te 5p": 62, "Se 4p": 23, "Cu 3d": 14, "the rest": 1}, "shares_of_the_lowest_empty_state_percent": {"Sn 5p": 42, "Sc 3d": 39, "Te 5p": 4, "Cu 3d": 1, "Se 4p": 1, "the rest": 13}}, "structure": {"cell": {"a": 4.125, "b": 14.147, "c": 10.214}, "sites": [["Cu", "4c", 0, 0.4777, 0.25], ["Sc", "4a", 0, 0, 0], ["Sn", "4c", 0, 0.7357, 0.25], ["Te", "8f", 0, 0.3573, 0.0584], ["Se", "4c", 0, 0.0728, 0.25]], "relaxed_in": "r²SCAN", "starting_structure": "a calculated one from the Open Quantum Materials Database"}, "ground_state": {"method": "r²SCAN", "program": "our DFT code", "energy_above_hull_meV_per_atom": 103, "magnetic_order": "none"}, "notes_on_the_results": {"notes": ["Part of Sn 5p lies far down, among the s bands, which pull its lower mark down to −11.0 eV, and can pull its centre too, which comes out at −4.08 eV, so neither is given as a value.", "Part of Sc 3d lies far down, among the s bands, which pull its lower mark down to −7.4 eV, so that isn't given as a value."]}, "run_times": {"this_property": ["Our DFT code, r²SCAN single point with density of states (12 atoms, 192 k-points, 1,176-point k-mesh for the density of states): 30 s on 16 vCPUs (AMD EPYC)."]}}